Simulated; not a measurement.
{"formula": "ZnGeN2", "space_group": "Pna2_1", "property": "infrared spectrum", "method": {"name": "r²SCAN, from the harmonic vibrations at Γ and the Born charges", "program": "dft", "known_error": "In our tests of r²SCAN on 200 measured infrared and Raman lines of 41 crystals, half of the frequencies were within 1.6% and nine in ten within 7%, soft ones worst, but no intensity was compared with a measurement."}, "notes": ["By symmetry, the optical modes are 12A2, seen in Raman spectra alone; and 11A1 + 11B1 + 11B2, seen in both Raman and infrared spectra.", "The lines are at their harmonic, transverse frequencies. Stability away from Γ wasn't calculated. Only some are described one by one, mostly the strongest. Intensities are areas, averaged over directions and for a mole of the formula as it's written. A relative one has the largest as 100, and is null where symmetry forbids the line. Brackets give the direction of the field that is absorbed. Only the main shares of the kinetic energy are given. A line with no motion named may still stretch bonds.", "The remaining notes are on the crystal's structure and ground state.", "The gap in r²SCAN is typically 20 to 30% too narrow, by our tests."], "caution": "Some of these results are doubtful; see the notes after them.", "values": {"infrared_active_lines": 33, "strongest_line_cm-1": 606, "its_intensity_km_per_mol": 579, "total_intensity_km_per_mol": 3468, "highest_polar_longitudinal_frequency_cm-1": 822, "lines": [{"frequency_cm-1": 131, "symmetry": "A2", "relative_intensity": null, "raman_active": true, "kinetic_energy": "Zn 65%, Ge 25%"}, {"frequency_cm-1": 467, "symmetry": "B1 (∥ a)", "relative_intensity": 48, "raman_active": true, "kinetic_energy": "N 90%"}, {"frequency_cm-1": 477, "symmetry": "A1 (∥ c)", "relative_intensity": 85, "raman_active": true, "kinetic_energy": "N 89%"}, {"frequency_cm-1": 496, "symmetry": "B1 (∥ a)", "relative_intensity": 60, "raman_active": true, "kinetic_energy": "N 90%"}, {"frequency_cm-1": 504, "symmetry": "B2 (∥ b)", "relative_intensity": 54, "raman_active": true, "kinetic_energy": "N 91%"}, {"frequency_cm-1": 578, "symmetry": "A1 (∥ c)", "relative_intensity": 78, "raman_active": true, "kinetic_energy": "N 84%", "motion": "stretches Ge–N"}, {"frequency_cm-1": 606, "symmetry": "B2 (∥ b)", "relative_intensity": 100, "raman_active": true, "kinetic_energy": "N 86%", "motion": "stretches Ge–N"}, {"frequency_cm-1": 735, "symmetry": "B1 (∥ a)", "relative_intensity": 53, "raman_active": true, "kinetic_energy": "N 93%", "motion": "stretches Ge–N"}, {"frequency_cm-1": 758, "symmetry": "A1 (∥ c)", "relative_intensity": 42, "raman_active": true, "kinetic_energy": "N 93%", "motion": "stretches Ge–N"}, {"frequency_cm-1": 785, "symmetry": "B1 (∥ a)", "relative_intensity": 8, "raman_active": true, "kinetic_energy": "N 95%", "motion": "stretches Ge–N"}], "all_absorbing_lines_cm-1": [132, 132, 163, 165, 168, 187, 188, 204, 218, 234, 264, 299, 300, 320, 333, 467, 467, 477, 496, 504, 534, 578, 588, 606, 612, 645, 666, 719, 735, 747, 758, 774, 785], "their_relative_intensities": [0, 0, 0, 0, 0, 0, 0, 2, 3, 2, 0, 4, 1, 0, 0, 48, 1, 85, 60, 54, 4, 78, 24, 100, 0, 0, 0, 0, 53, 27, 42, 0, 8]}, "structure": {"cell": {"a": 5.447, "b": 6.425, "c": 5.187}, "sites": [["Zn", "4a", 0.0837, 0.1245, 0], ["Ge", "4a", 0.0766, 0.6254, 0.0009], ["N", "4a", 0.0661, 0.61, 0.3596], ["N", "4a", 0.0979, 0.1403, 0.393]], "relaxed_in": "r²SCAN", "starting_structure": "a measured one from the Crystallography Open Database"}, "ground_state": {"method": "r²SCAN", "program": "dft", "energy_above_hull_meV_per_atom": 0, "magnetic_order": "none"}, "notes_on_the_results": {"notes": ["The measured lines, matched by symmetry and order, are from Blanton et al. (arXiv:1609.09535).", "The second strongest line, at 477 cm⁻¹, is 85% as strong as the strongest, so a small error could make them change places.", "The Born charges, as means over directions and each element's atoms, are 2.00 for Zn, 3.20 for Ge and −2.60 for N."]}, "run_times": {"this_property": ["r²SCAN DFPT Γ-point phonons, permittivity and Born charges with their ground state (16 atoms, 96 k-points, 800-point k-mesh for the field's response in a reduced basis): 14 min on 16 vCPUs (AMD EPYC)."]}}